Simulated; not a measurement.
{"formula": "TlInSe2", "space_group": "I4/mcm", "property": "the gap and the moments in a hybrid functional", "method": {"name": "a hybrid functional, starting from the crystal as relaxed in r²SCAN+rVV10", "program": "dft", "settings": {"hybrid": "PBE0"}, "run_in": "PBE0", "as_run": ["The DFT code calculated the crystal as relaxed in r²SCAN+rVV10, with no atom moved, in PBE0, which has 25% exact exchange at every range, with the rest of exchange and correlation from PBE."], "in_general": "Bands and any moments are made self-consistent in the hybrid from the ground state's magnetic order, with atoms held and without spin–orbit coupling. The less a crystal screens, the more exact exchange it needs. In our tests against 125 nonmagnetic solids' measured gaps, HSE06 was mostly nearer where PBE0 gave under 5 eV, which averaged 0.5 too wide. PBE0 was nearer above. Beyond 6.5 eV both fell short. The DFT code gives the levels and the moments, and our own scripts find the band edges among them.", "caveats": ["Spin–orbit coupling, which is left out, may narrow this gap. In our tests on 202 insulators with thallium, pooled over methods from PBE and r²SCAN to hybrids and G₀W₀, it took 0.15 eV off the gap in the median, and up to 1.0."]}, "notes": ["The DFT code calculated the crystal as relaxed in r²SCAN+rVV10, with no atom moved, in PBE0, which has 25% exact exchange at every range, with the rest of exchange and correlation from PBE."], "structure": {"cell": {"a": 8.06, "c": 6.859}, "sites": [["Tl", "4a", 0, 0, 0.25], ["In", "4b", 0, 0.5, 0.25], ["Se", "8h", 0.1736, 0.6736, 0]], "relaxed_in": "r²SCAN+rVV10", "starting_structure": "a measured one from the Crystallography Open Database"}, "values": {"band_gap_by_PBE0_in_eV": 1.71}, "notes_on_the_results": {"notes": ["Band gap (PBE0): 1.71 eV, direct, at the zone-boundary point k = (1, 0, 0). Spin–orbit coupling, which is left out, may narrow this gap. In our tests on 202 insulators with thallium, pooled over methods from PBE and r²SCAN to hybrids and G₀W₀, it took 0.15 eV off the gap in the median, and up to 1.0. r²SCAN+rVV10's own gap is 0.92 eV, and direct. Here k is in the reciprocal axes of the conventional cell."]}, "run_times": {"this_calculation": ["PBE0 single point (8 atoms, 4×4×4 k-mesh): 35 s on 16 vCPUs (Intel Xeon).", "PBE0 single point with band energies (8 atoms, 4×4×4 k-mesh, bands at 2 k-points): 37 s on 16 vCPUs (AMD EPYC).", "Together these used 19 vCPU-minutes."]}}